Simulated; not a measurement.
{"material": "amorphous SiO₂/largely crystalline HfO₂ with an oxide layer of 50% Pm and 50% Zr, at 3.6×10¹⁴ cations/cm²", "family": "thinner and thicker dipole layers between amorphous silica and largely crystalline hafnia", "design": {"dopant": "Pm", "codopant": "Zr", "share": 50, "cations": 4}, "added_cations_1e14_per_cm2": {"Pm": 1.81, "Zr": 1.81}, "method": "Learned potentials made this structure. NEP89 quenched the two films, and PET-MAD relaxed them, and then, with every mass set to 25 u, melted the middle of the stack at 5000 K, held it at 3200 K for 4.5 ps, cooled it to 1400 K in 9 ps and then to 100 K, and relaxed it. r²SCAN in our DFT code at 500 eV (PAW, Γ point, dipole correction) then relaxed it for up to 12 steps, towards 0.12 eV/Å. Atoms tagged 0 stayed where the potentials put them, and those tagged 2 moved as one body. The undoped stacks' and crystalline oxides' values were calculated beforehand in our DFT code, with the same PAW files. A threshold shift is the vacuum step of a blank, which is the same stack with a layer of HfO₂, less this stack's. The learned potential is poor for open 4f shells, so it melted La in place of Pm, and only the DFT relaxation tells the two apart. There Pm is trivalent, with its 4f electrons held in the core, so their levels are left out of the gap. The blank's layer has as many cations as this one. What HSE06 adds to the blank is taken from a blank with eight. No cell was tested for whether bonds still join the silica to the hafnia.", "check_against_measurements": "At this dose the method failed its check. With La, Al and Y, mean shifts from the blank were 0.165 V off, where predicting no shift gives 0.166, though the three came out in the measured order. From the stack with no layer, which wasn't the check's zero, they were 0.05 V off. The measured values were interpolated or scaled from other doses, and the other elements and quantities are unchecked at this one. No measured shift was compared for Pm. No measured shift was compared for Zr.", "limits": "There is no silicon channel, gate metal or fixed charge, and the layer was put at the interface by hand. The potentials have no explicit long-range electrostatics. PET-MAD's energies favour large dipoles more than r²SCAN's do, so it probably exaggerates differences between layers. The slab's free faces can set its gap. The melt's height is fixed by an assumed volume for each oxide, which the added thickness mostly repeats.", "note": "This is one small glass. Its step scatters from glass to glass by 0.6 to 1.2 V, depending on the layer, so only the mean of many is a prediction. A state's shares are as our DFT code divides it among the atoms, and another division would give other shares.", "caution": "Some of these results are doubtful; see the notes after them.", "zero_of_the_shifts": "The blank only adds HfO₂ to HfO₂, which should shift nothing, yet its vacuum step lies 0.21 ± 0.05 V from that of the stack with no layer, for an unknown cause. So the zero of these shifts is unsure by about that much, and those from the blank were mostly more negative than the measured ones.", "threshold_shift_of_all_cells_V": {"mean": -0.258, "standard_error": 0.069, "cells": 127, "mean_from_the_stack_with_no_layer": -0.045}, "r2SCAN": {"vacuum_step_hafnia_less_silica_eV": -2.325, "slab_gap_eV": 3.255, "highest_filled_state_shares": {"O": 0.95, "Si": 0.05, "Hf": 0.0, "Zr": 0.0, "Pm": 0.0}, "lowest_empty_state_shares": {"O": 0.38, "Si": 0.0, "Hf": 0.61, "Zr": 0.0, "Pm": 0.0}, "threshold_shift_V": 0.473, "largest_force_left_eV_per_angstrom": 0.485, "dopants": {"Pm": {"effective_coordination_number": 5.57, "oxygen_bond_angstrom": 2.377, "share_of_its_oxygens_on_Si": 0.42, "share_of_its_oxygens_on_Hf": 0.58}, "Zr": {"effective_coordination_number": 5.62, "oxygen_bond_angstrom": 2.1, "share_of_its_oxygens_on_Si": 0.4, "share_of_its_oxygens_on_Hf": 0.6}}, "Si_O_Si_bridges": 46, "oxygens_on_one_Si": 5, "O_O_bonds": 0}, "structure_from_the_learned_potentials": {"cell_angstrom": [10.5, 10.5, 28.0], "elements": "O O O O Si O Si O O O O O Si O O Si Si Si O Si Si O O O Si O Si O O Si O O O Si O O O O O Si Si O O Si O O O O O Si Si O O O O O O Si Si O Si O O O Si Si O O Si O O Si O O Hf Hf O O O O O O O O O Hf Hf O Hf O Hf Hf Hf Hf O O Hf O Hf O O O O O O O O Hf Hf O Hf Hf Hf O O O Hf O O O O O O Hf O Hf O O O O O O Hf Hf O O O Hf O O O O Hf Hf O Zr O Pm Zr Pm O O O O O", "tags": "10110000110111101011100100001110110111110001000101110100000011100101001011211212112221121211122221221211121222221122222121121111121221211112221211111111111", "positions_angstrom": [[2.76, 9.263, 11.898], [8.443, 6.073, 7.877], [6.545, 5.677, 12.627], [5.261, 9.988, 11.859], [9.724, 2.888, 8.358], [2.887, 0.908, 8.063], [4.263, 3.494, 7.03], [10.034, 6.24, 5.867], [0.8, 9.198, 10.179], [1.868, 2.36, 13.512], [4.219, 4.968, 6.364], [6.019, 6.128, 8.931], [3.141, 1.942, 9.416], [4.404, 5.612, 10.878], [0.808, 5.419, 11.197], [7.697, 0.242, 5.888], [0.423, 1.966, 12.801], [8.454, 5.959, 6.244], [6.845, 1.658, 11.121], [0.666, 3.997, 10.382], [4.899, 5.877, 12.412], [3.634, 6.554, 8.225], [2.22, 6.694, 6.061], [9.961, 1.682, 14.067], [1.938, 1.7, 6.976], [7.77, 4.581, 5.653], [6.352, 8.117, 6.147], [4.83, 7.526, 6.003], [7.239, 3.93, 9.375], [5.772, 0.496, 10.651], [7.998, 3.742, 11.817], [3.028, 2.708, 6.274], [8.903, 8.819, 9.082], [7.502, 5.537, 9.108], [8.655, 2.882, 7.171], [9.002, 2.083, 9.629], [4.553, 7.456, 12.725], [4.359, 4.748, 13.462], [2.211, 0.977, 10.452], [7.777, 2.809, 10.452], [7.491, 9.409, 8.531], [9.236, 10.458, 5.444], [0.541, 7.594, 7.962], [1.643, 10.197, 11.152], [6.641, 9.567, 5.415], [3.904, 3.24, 8.623], [10.012, 4.357, 8.993], [6.606, 9.973, 9.733], [6.643, 8.289, 7.73], [4.593, 6.57, 9.536], [8.002, 5.383, 11.937], [0.695, 0.336, 12.356], [7.672, 0.173, 7.522], [1.116, 5.076, 13.932], [0.144, 10.117, 7.729], [0.609, 8.67, 5.56], [5.844, 3.1, 6.859], [0.024, 8.908, 8.81], [0.727, 7.261, 6.361], [7.322, 1.73, 5.336], [0.39, 5.899, 12.699], [0.062, 2.998, 11.606], [2.003, 3.3, 9.92], [1.306, 0.767, 5.804], [0.179, 10.134, 6.099], [4.268, 8.701, 11.677], [0.671, 2.4, 7.777], [8.111, 6.107, 10.506], [3.73, 6.478, 6.628], [7.495, 7.1, 5.601], [4.579, 1.328, 10.035], [7.357, 3.101, 6.242], [7.589, 1.838, 18.917], [2.137, 3.12, 16.527], [7.462, 7.108, 22.236], [1.037, 3.583, 18.389], [2.947, 5.684, 15.668], [8.61, 1.859, 22.664], [4.731, 3.845, 17.248], [8.936, 3.61, 20.851], [10.383, 0.43, 16.996], [7.651, 8.935, 18.813], [3.36, 5.355, 22.662], [0.962, 3.606, 20.658], [0.923, 8.858, 22.617], [1.159, 0.354, 18.58], [8.839, 1.862, 17.372], [8.611, 8.857, 22.664], [6.326, 3.571, 18.513], [6.211, 3.611, 20.652], [3.961, 8.935, 16.917], [3.811, 1.917, 17.129], [0.987, 6.855, 18.559], [7.462, 3.609, 22.238], [3.366, 8.862, 22.66], [6.17, 8.86, 22.605], [4.802, 8.861, 21.131], [2.709, 7.59, 17.832], [10.054, 8.859, 21.142], [3.365, 1.859, 22.66], [0.847, 7.382, 13.19], [3.681, 3.609, 20.843], [9.957, 3.561, 17.048], [5.232, 7.218, 16.965], [2.553, 0.014, 17.138], [3.686, 7.109, 20.851], [2.821, 8.595, 15.26], [4.801, 1.861, 21.131], [7.465, 0.108, 22.237], [0.921, 1.86, 22.619], [10.053, 1.86, 21.143], [2.215, 3.607, 22.241], [6.404, 0.082, 18.512], [0.274, 6.315, 16.695], [8.934, 7.112, 20.846], [6.165, 5.36, 22.608], [2.215, 7.109, 22.242], [6.212, 7.107, 20.65], [0.964, 7.112, 20.657], [5.158, 5.507, 19.066], [3.685, 0.112, 20.844], [5.09, 0.155, 16.887], [7.861, 0.088, 16.904], [2.22, 0.108, 22.243], [2.283, 5.19, 18.602], [6.605, 7.177, 18.515], [7.852, 5.053, 15.199], [2.332, 1.988, 18.736], [5.037, 1.831, 18.892], [0.917, 5.363, 22.609], [0.071, 8.827, 18.756], [8.608, 5.362, 22.661], [4.799, 5.358, 21.133], [3.864, 5.703, 17.459], [6.169, 1.862, 22.605], [5.044, 8.93, 18.921], [10.254, 5.302, 19.034], [8.881, 5.33, 16.797], [7.532, 5.237, 18.337], [8.938, 0.109, 20.852], [0.964, 0.108, 20.662], [6.213, 0.108, 20.651], [9.144, 9.042, 17.184], [10.049, 5.362, 21.137], [7.252, 2.963, 16.692], [2.756, 3.783, 14.621], [4.474, 8.067, 10.185], [1.081, 0.029, 14.903], [1.452, 7.076, 15.09], [6.482, 3.551, 14.491], [9.258, 5.825, 12.829], [8.191, 7.288, 17.037], [10.285, 1.88, 19.012], [4.28, 2.46, 15.151], [10.472, 8.658, 15.647]]}, "structure_after_r2SCAN": {"cell_angstrom": [10.5, 10.5, 28.0], "elements": "O O O O Si O Si O O O O O Si O O Si Si Si O Si Si O O O Si O Si O O Si O O O Si O O O O O Si Si O O Si O O O O O Si Si O O O O O O Si Si O Si O O O Si Si O O Si O O Si O O Hf Hf O O O O O O O O O Hf Hf O Hf O Hf Hf Hf Hf O O Hf O Hf O O O O O O O O Hf Hf O Hf Hf Hf O O O Hf O O O O O O Hf O Hf O O O O O O Hf Hf O O O Hf O O O O Hf Hf O Zr O Pm Zr Pm O O O O O", "tags": "10110000110111101011100100001110110111110001000101110100000011100101001011211212112221121211122221221211121222221122222121121111121221211112221211111111111", "positions_angstrom": [[2.748, 9.501, 11.984], [8.443, 6.073, 7.877], [6.707, 6.134, 12.348], [5.272, 10.042, 11.874], [9.724, 2.888, 8.358], [2.887, 0.908, 8.063], [4.263, 3.494, 7.03], [10.034, 6.24, 5.867], [0.766, 9.199, 10.208], [1.768, 2.325, 13.429], [4.219, 4.968, 6.364], [6.082, 6.316, 9.064], [3.12, 1.962, 9.405], [4.382, 5.704, 10.791], [0.947, 5.507, 10.828], [7.697, 0.242, 5.888], [0.279, 2.09, 12.777], [8.454, 5.959, 6.244], [6.81, 1.792, 11.179], [0.689, 4.017, 10.258], [5.086, 5.993, 12.227], [3.634, 6.554, 8.225], [2.22, 6.694, 6.061], [9.667, 2.072, 13.966], [1.938, 1.7, 6.976], [7.77, 4.581, 5.653], [6.352, 8.117, 6.147], [4.83, 7.526, 6.003], [7.192, 4.023, 9.385], [5.783, 0.564, 10.665], [7.999, 3.913, 11.807], [3.028, 2.708, 6.274], [8.901, 8.824, 9.087], [7.528, 5.627, 9.135], [8.655, 2.882, 7.171], [8.956, 2.14, 9.651], [4.502, 7.484, 12.63], [4.779, 4.662, 13.098], [2.146, 0.983, 10.395], [7.757, 2.928, 10.452], [7.491, 9.409, 8.531], [9.236, 10.458, 5.444], [0.541, 7.594, 7.962], [1.533, 10.274, 11.136], [6.641, 9.567, 5.415], [3.904, 3.24, 8.623], [10.012, 4.357, 8.993], [6.635, 10.057, 9.74], [6.643, 8.289, 7.73], [4.585, 6.701, 9.512], [8.183, 5.588, 11.929], [0.555, 0.454, 12.316], [7.672, 0.173, 7.522], [1.472, 5.148, 13.465], [0.144, 10.117, 7.729], [0.609, 8.67, 5.56], [5.844, 3.1, 6.859], [0.024, 8.908, 8.81], [0.727, 7.261, 6.361], [7.322, 1.73, 5.336], [0.665, 6.012, 12.32], [0.043, 3.152, 11.565], [2.022, 3.263, 9.906], [1.306, 0.767, 5.804], [0.179, 10.134, 6.099], [4.227, 8.803, 11.663], [0.671, 2.4, 7.777], [8.348, 6.131, 10.424], [3.73, 6.478, 6.628], [7.495, 7.1, 5.601], [4.54, 1.361, 10.101], [7.357, 3.101, 6.242], [8.362, 1.986, 17.929], [2.681, 3.31, 15.982], [8.173, 7.255, 21.433], [1.582, 3.756, 17.679], [3.476, 5.761, 15.004], [9.32, 2.005, 21.861], [5.407, 3.947, 16.359], [9.647, 3.756, 20.048], [11.146, 0.583, 16.109], [8.381, 9.042, 18.001], [4.07, 5.501, 21.858], [1.673, 3.752, 19.855], [1.634, 9.004, 21.813], [1.779, 0.525, 17.801], [9.545, 2.0, 16.09], [9.322, 9.003, 21.861], [7.067, 3.633, 17.653], [6.921, 3.757, 19.848], [4.73, 9.067, 16.252], [4.419, 2.015, 16.519], [1.674, 7.003, 17.78], [8.173, 3.755, 21.434], [4.076, 9.008, 21.857], [6.88, 9.006, 21.802], [5.512, 9.007, 20.328], [3.397, 7.722, 17.062], [10.764, 9.006, 20.339], [4.075, 2.006, 21.857], [1.282, 7.458, 12.634], [4.392, 3.755, 20.04], [10.476, 3.823, 16.282], [5.896, 7.325, 16.167], [3.278, 0.146, 16.469], [4.396, 7.256, 20.048], [3.556, 8.808, 14.606], [5.512, 2.007, 20.327], [8.176, 0.254, 21.434], [1.631, 2.007, 21.816], [10.764, 2.006, 20.34], [2.926, 3.754, 21.438], [7.231, 0.262, 17.697], [0.87, 6.555, 15.951], [9.645, 7.258, 20.043], [6.875, 5.506, 21.805], [2.926, 7.255, 21.438], [6.922, 7.254, 19.846], [1.674, 7.258, 19.854], [5.866, 5.628, 18.26], [4.395, 0.258, 20.041], [5.804, 0.315, 16.18], [8.577, 0.117, 16.042], [2.93, 0.255, 21.439], [2.949, 5.339, 17.858], [7.298, 7.312, 17.682], [8.192, 4.967, 14.391], [3.006, 2.119, 18.061], [5.764, 1.995, 18.146], [1.628, 5.51, 21.806], [0.75, 8.987, 17.968], [9.318, 5.508, 21.857], [5.509, 5.505, 20.33], [4.534, 5.805, 16.72], [6.88, 2.008, 21.801], [5.779, 9.031, 18.139], [10.941, 5.466, 18.281], [9.407, 5.53, 15.76], [8.199, 5.356, 17.371], [9.648, 0.255, 20.048], [1.674, 0.254, 19.858], [6.923, 0.254, 19.848], [9.88, 9.147, 16.327], [10.76, 5.508, 20.333], [7.675, 2.836, 15.81], [3.067, 3.84, 14.103], [4.362, 8.207, 10.151], [2.158, 0.083, 14.297], [2.128, 7.266, 14.434], [6.72, 3.333, 13.903], [9.561, 6.035, 12.645], [8.779, 7.47, 16.081], [10.947, 2.024, 18.168], [4.48, 2.284, 14.45], [11.298, 8.856, 14.882]]}, "notes_on_the_results": {"known_limit": "Where our DFT code holds a lanthanide's 4f shell in the core, it uses pslibrary's PAW files with an added f projector. That projector was set by agreement with VASP, so a repeat in VASP isn't wholly independent. "}, "run_times": ["melt and quench of 2 cells with the learned potential PET-MAD, 64 runs (155 atoms): 2,363 to 4,359 s each on 4 vCPUs (AMD EPYC, Intel Xeon).", "r²SCAN relaxation in our DFT code, 127 runs (155 atoms): 109 to 729 s each on 16 vCPUs (AMD EPYC, Intel Xeon).", "HSE06 single point in our DFT code, 4 runs (155 atoms): 402 to 594 s each on 16 vCPUs (AMD EPYC)."]}